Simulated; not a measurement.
{"formula": "Ca4AuZn3", "space_group": "Pmm2", "property": "electric field gradients and quadrupole couplings", "method": {"name": "r²SCAN", "program": "dft", "known_error": "These runs use's own PAW data, which differ from the ground state's."}, "notes": ["The gradients are for atoms at rest. Vzz is the tensor's principal value of largest size. A coupling is the size of eQVzz/h, for the isotope's tabulated quadrupole moment Q (Stone, IAEA, INDC(NDS)-0833, 2021). A site's number counts its element's sites in the structure's order.", "Spin–orbit coupling is left out, which can move the gradients at and beside Au. In our tests it moved some heavy elements' by next to nothing, and Bi's in Bi₂Se₃ by over half."], "caution": "Some of these results are doubtful; see the notes after them.", "values": {"sites": {"Ca1": {"Vzz_1e21_V_per_m2": 0.18, "asymmetry": 0.7, "isotope": "43Ca", "quadrupole_coupling_size_MHz": 0.182, "highest_NQR_line_MHz": 0.037}, "Ca2": {"Vzz_1e21_V_per_m2": -0.57, "asymmetry": 0.82, "isotope": "43Ca", "quadrupole_coupling_size_MHz": 0.563, "highest_NQR_line_MHz": 0.112}, "Ca3": {"Vzz_1e21_V_per_m2": -0.61, "asymmetry": 0.38, "isotope": "43Ca", "quadrupole_coupling_size_MHz": 0.601, "highest_NQR_line_MHz": 0.127}, "Ca4": {"Vzz_1e21_V_per_m2": -1.2, "asymmetry": 0.76, "isotope": "43Ca", "quadrupole_coupling_size_MHz": 1.18, "highest_NQR_line_MHz": 0.237}, "Au": {"Vzz_1e21_V_per_m2": 15.9, "asymmetry": 0.89, "Vzz_axis": "along a", "isotope": "197Au", "quadrupole_coupling_size_MHz": 211, "highest_NQR_line_MHz": 118}, "Zn1": {"Vzz_1e21_V_per_m2": 3.9, "asymmetry": 0.46, "isotope": "67Zn", "quadrupole_coupling_size_MHz": 11.5, "highest_NQR_line_MHz": 3.33}, "Zn2": {"Vzz_1e21_V_per_m2": 4.04, "asymmetry": 0.77, "isotope": "67Zn", "quadrupole_coupling_size_MHz": 11.9, "highest_NQR_line_MHz": 3.28}, "Zn3": {"Vzz_1e21_V_per_m2": 3.94, "asymmetry": 0.66, "isotope": "67Zn", "quadrupole_coupling_size_MHz": 11.6, "highest_NQR_line_MHz": 3.25}}}, "structure": {"cell": {"a": 4.237, "b": 4.393, "c": 11.143}, "sites": [["Ca", "1a", 0, 0, 0], ["Ca", "1b", 0, 0.5, 0.2941], ["Ca", "1c", 0.5, 0, 0.5078], ["Ca", "1d", 0.5, 0.5, 0.7927], ["Au", "1a", 0, 0, 0.7164], ["Zn", "1b", 0, 0.5, 0.5841], ["Zn", "1c", 0.5, 0, 0.2104], ["Zn", "1d", 0.5, 0.5, 0.0871]], "relaxed_in": "r²SCAN", "starting_structure": "a calculated one from the Alexandria database"}, "ground_state": {"method": "r²SCAN", "program": "dft", "energy_above_hull_meV_per_atom": 20, "magnetic_order": "none"}, "notes_on_the_results": {"notes": ["By Löwdin's projections in the DFT code, Au's d orbitals hold 9.72 electrons, and dxy + dx²−y² − (dxz + dyz)/2 − dz² is −0.01, with z along the axis of Vzz. These counts move charge from anions to cations, so they compare only between sites with like neighbours, and to about 0.03 electron. A positive imbalance makes Vzz more positive, but uneven p orbitals, which aren't counted, often outweigh it.", "The gradient at Au is less sure than the known error says. Those of linear gold(I) were 11 to 38% too small, and those of square-planar gold(III) up to 1.9 mm/s off, most of all where the measured one is near zero.", "At Ca1, Ca2, Ca3, Ca4, Zn1, Zn2 and Zn3, a coarser mesh of k-points may change the gradient by up to a quarter, or by 0.04 × 10²¹ V/m² where it is small.", "Where the asymmetry is near 1, Vzz's sign and axis say little."]}, "run_times": {"this_property": ["r²SCAN single point with electric field gradients (8 atoms, 1,920 k-points): 3.2 min on 4 vCPUs (Intel Xeon).", "r²SCAN single point with electric field gradients on a coarser k-mesh as a check (8 atoms, 880 k-points): 1.8 min on 4 vCPUs (Intel Xeon).", "r²SCAN single point (8 atoms, 432 k-points): 38 s on 4 vCPUs (AMD EPYC).", "Together these used 23 vCPU-minutes."]}}